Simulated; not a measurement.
{"formula": "DyAuAl", "space_group": "Pnma", "property": "Mössbauer parameters", "of": {"nucleus": "197Au"}, "method": {"name": "r²SCAN", "program": "our DFT code", "known_error": "Those of linear gold(I) were 11 to 38% too small, and those of square-planar gold(III) up to 1.9 mm/s off, most of all where the measured one is near zero."}, "notes": ["Spin–orbit coupling is left out, which can move the gradients at and beside Au. In our tests it moved some heavy elements' by next to nothing, and Bi's in Bi₂Se₃ by over half.", "Where the asymmetry is near 1, the signs and Vzz's axis say little.", "The line was fitted to shifts from −1.47 to +2.45 mm/s, so one outside that range may be further off.", "The remaining notes are on the crystal's structure and ground state.", "Dy is calculated as trivalent, with its 4f electrons held in the core, so their moment and levels are left out. Its PAW file is pslibrary's, regenerated with an added f projector that was set by agreement with VASP.", "The ground state's values with spin–orbit coupling are our DFT code's without it, plus the changes that VASP finds in r²SCAN, since our DFT code can't add it with our PAW files that hold 4f electrons in the core."], "values": {"sites": {"Au": {"isomer_shift_mm_per_s": null, "quadrupole_splitting_mm_per_s": 1.25, "Vzz_1e21_V_per_m2": 10.7, "asymmetry": 0.82, "Vzz_axis": "towards a neighbouring Al"}}}, "structure": {"cell": {"a": 7.187, "b": 4.437, "c": 7.739}, "sites": [["Dy", "4c", 0.0083, 0.25, 0.1977], ["Au", "4c", 0.2871, 0.25, 0.9057], ["Al", "4c", 0.1729, 0.25, 0.5785]], "relaxed_in": "r²SCAN", "starting_structure": "a calculated one from the Materials Project"}, "ground_state": {"method": "r²SCAN", "program": "our DFT code", "energy_above_hull_meV_per_atom": 0, "magnetic_order_without_4f_moments": "none"}, "notes_on_the_results": {"notes": ["The parameters are for atoms at rest. Velocities are for the γ ray of 77.3 keV. The splitting has the sign of eQVzz, for the ground level's tabulated quadrupole moment Q of +547 mb (Stone, IAEA, INDC(NDS)-0833, 2021).", "At Au the isomer shift comes out as +5.15 mm/s.", "By Löwdin's projections in our DFT code, Au's d orbitals hold 9.50 electrons, and dxy + dx²−y² − (dxz + dyz)/2 − dz² is −0.02, with z along the axis of Vzz. These counts move charge from anions to cations, so they compare only between sites with like neighbours, and to about 0.03 electron. A positive imbalance makes Vzz more positive, but uneven p orbitals, which aren't counted, often outweigh it.", "The isomer shift is against a source in Pt, from the density at the nucleus by a straight line that is fitted to the measured shifts of 12 sites. It misses those by nearly a fifth of their range, so the shift isn't given as a value. Any hyperfine field from the 4f moments of Dy is left out."]}, "run_times": {"this_property": ["Our DFT code, r²SCAN single point with electric field gradients (12 atoms, 770 k-points): 1.7 min on 4 vCPUs (Intel Xeon).", "Our DFT code, r²SCAN single point with electric field gradients on a coarser k-mesh as a check (12 atoms, 360 k-points): 37 s on 4 vCPUs (Intel Xeon).", "Our DFT code, r²SCAN single point (12 atoms, 360 k-points): 11 s on 16 vCPUs (AMD EPYC).", "Together these used 12 vCPU-minutes."]}}